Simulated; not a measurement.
{"formula": "Tm3Ir3Ga8", "space_group": "Immm", "property": "Mössbauer parameters", "of": {"nucleus": "193Ir"}, "method": {"name": "r²SCAN", "program": "our DFT code", "known_error": "These runs use's own PAW data, which differ from the ground state's."}, "notes": ["Spin–orbit coupling is left out, which can move the gradients at and beside Ir. In our tests it moved some heavy elements' by next to nothing, and Bi's in Bi₂Se₃ by over half.", "The remaining notes are on the crystal's structure and ground state.", "Tm is calculated as trivalent, with its 4f electrons held in the core, so their moment and levels are left out. Its PAW file is pslibrary's, regenerated with an added f projector that was set by agreement with VASP.", "The ground state's values with spin–orbit coupling are our DFT code's without it, plus the changes that VASP finds in r²SCAN, since our DFT code can't add it with our PAW files that hold 4f electrons in the core."], "structure": {"cell": {"a": 4.137, "b": 9.707, "c": 12.225}, "sites": [["Tm", "2a", 0, 0, 0], ["Tm", "4i", 0, 0, 0.3331], ["Ir", "2d", 0.5, 0, 0.5], ["Ir", "4h", 0, 0.223, 0.5], ["Ga", "8l", 0, 0.2843, 0.1239], ["Ga", "8l", 0, 0.3712, 0.3289]], "relaxed_in": "r²SCAN", "starting_structure": "a calculated one from the Materials Project"}, "values": {"sites": {"Ir1": {"isomer_shift_mm_per_s": 0.04, "quadrupole_splitting_mm_per_s": -1.19, "Vzz_1e21_V_per_m2": -7.62, "asymmetry": 0.26, "Vzz_axis": "along b"}, "Ir2": {"isomer_shift_mm_per_s": -0.36, "quadrupole_splitting_mm_per_s": -1.02, "Vzz_1e21_V_per_m2": -6.58, "asymmetry": 0.24, "Vzz_axis": "along c"}}, "mean_isomer_shift_mm_per_s": -0.23}, "ground_state": {"method": "r²SCAN", "program": "our DFT code", "energy_above_hull_meV_per_atom": 64, "magnetic_order_without_4f_moments": "none"}, "notes_on_the_results": {"notes": ["The parameters are for atoms at rest. Velocities are for the γ ray of 73 keV. The splitting has the sign of eQVzz, for the ground level's tabulated quadrupole moment Q of +751 mb (Stone, IAEA, INDC(NDS)-0833, 2021). A site's number counts its element's sites in the structure's order.", "By Löwdin's projections in our DFT code, Ir1's d orbitals hold 8.04 electrons, and dxy + dx²−y² − (dxz + dyz)/2 − dz² is +0.09, with z along the axis of Vzz; Ir2's d orbitals hold 8.08 electrons, and dxy + dx²−y² − (dxz + dyz)/2 − dz² is −0.02, with z along the axis of Vzz. These counts move charge from anions to cations, so they compare only between sites with like neighbours, and to about 0.03 electron. A positive imbalance makes Vzz more positive, but uneven p orbitals, which aren't counted, often outweigh it.", "The isomer shift is against Ir metal, from the density at the nucleus by a straight line that is fitted to the measured shifts of 7 sites. So few sites make the known error itself unsure, and five of them are complex ions, which we calculated in salts of our own choice. Any hyperfine field from the 4f moments of Tm is left out."]}, "run_times": {"this_property": ["Our DFT code, r²SCAN single point with electric field gradients (14 atoms, 768 k-points): 2.2 min on 4 vCPUs (Intel Xeon).", "Our DFT code, r²SCAN single point with electric field gradients on a coarser k-mesh as a check (14 atoms, 375 k-points): 63 s on 4 vCPUs (Intel Xeon).", "Our DFT code, r²SCAN single point (14 atoms, 375 k-points): 22 s on 16 vCPUs (AMD EPYC).", "Together these used 19 vCPU-minutes."]}}